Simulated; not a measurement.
{"formula": "LaBrCl2", "space_group": "P2_1/m", "property": "Bader charges", "method": {"name": "r²SCAN+rVV10, with Bader's analysis of the density", "program": "our DFT code", "known_error": "In our tests on over 100 crystals, our DFT code's and VASP's mean charges of an element differed by 0.01 e in the median, and by about 0.3 e at most, in perchlorates, where our DFT code's match a calculation with all the electrons."}, "notes": ["A Bader charge is not an oxidation state: in a salt it's usually smaller, and in an alloy it also counts how the atoms share the space.", "Our own script averages the atoms' charges, and gives any maximum of the density on a bond between two like atoms of a non-metal or metalloid to those atoms.", "The remaining notes are on the crystal's structure and ground state.", "The gap of a halide in r²SCAN+rVV10 is typically 25 to 35% too narrow, by our tests."], "structure": {"cell": {"a": 7.367, "b": 4.414, "c": 7.659, "beta": 117.27}, "sites": [["La", "2e", 0.1694, 0.25, 0.3351], ["Br", "2e", 0.7791, 0.25, 0.9233], ["Cl", "2e", 0.1052, 0.25, 0.6884], ["Cl", "2e", 0.5968, 0.25, 0.4019]], "relaxed_in": "r²SCAN+rVV10", "starting_structure": "a calculated one from the Open Quantum Materials Database"}, "values": {"mean_charges_e": {"La": 2.1, "Br": -0.66, "Cl": -0.72}, "mean_basin_volumes_Å3": {"La": 19.9, "Br": 34.0, "Cl": 27.1}}, "ground_state": {"method": "r²SCAN+rVV10", "program": "our DFT code", "energy_above_hull_meV_per_atom": 0, "magnetic_order": "none"}, "notes_on_the_results": {"notes": ["The basins leave out 2% of the cell, where the density is under 0.001 electrons per bohr³."]}, "run_times": {"this_property": ["Our DFT code, r²SCAN+rVV10 single point with Bader charges (8 atoms, 180 k-points): 15 s on 4 vCPUs (AMD EPYC)."]}}